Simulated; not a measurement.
{"formula": "Sc8MgZr2", "space_group": "C2/m", "property": "electric field gradients and quadrupole couplings", "method": {"name": "r²SCAN", "program": "dft", "known_error": "In our tests on 74 crystals, none a known magnet or with a U, 83 quadrupole couplings lay typically 10% from the measured ones, but small ones can be far off, and in four salts with nearly degenerate d orbitals Fe's Mössbauer splittings were mostly 1.6 to 3 times too large."}, "notes": ["The gradients are for atoms at rest. Vzz is the tensor's principal value of largest size. A coupling is the size of eQVzz/h, for the isotope's tabulated quadrupole moment Q (Stone, IAEA, INDC(NDS)-0833, 2021). A site's number counts its element's sites in the structure's order.", "The gradients are those of the magnetic state, whose order, uneven filling of the orbitals or slight distortion can give a site a gradient or an asymmetry that the structure's symmetry forbids. Where it makes a site's atoms differ, the largest is given. An NQR line leaves out the hyperfine field of that order, which would split it.", "The remaining notes are on the crystal's structure and ground state.", "r²SCAN can give a metal moments that are too large, or that the real one lacks, and can choose the wrong order."], "caution": "Some of these results are doubtful; see the notes after them.", "structure": {"cell": {"a": 16.822, "b": 4.525, "c": 7.339, "beta": 105.39}, "sites": [["Sc", "4i", 0.0957, 0, 0.4539], ["Sc", "4i", 0.1842, 0, 0.9098], ["Sc", "4i", 0.3581, 0, 0.8098], ["Sc", "4i", 0.4535, 0, 0.2801], ["Mg", "2a", 0, 0, 0], ["Zr", "4i", 0.2757, 0, 0.371]], "relaxed_in": "r²SCAN", "starting_structure": "a calculated one from the Alexandria database"}, "values": {"sites": {"Sc1": {"Vzz_1e21_V_per_m2": -1.27, "asymmetry": 0.57, "Vzz_axis": "along its bonds to Sc and Zr", "isotope": "45Sc", "quadrupole_coupling_size_MHz": 6.77, "highest_NQR_line_MHz": 1.4}, "Sc2": {"Vzz_1e21_V_per_m2": -1.47, "asymmetry": 0.83, "Vzz_axis": "along its bonds to Sc and Zr", "isotope": "45Sc", "quadrupole_coupling_size_MHz": 7.85, "highest_NQR_line_MHz": 1.56}, "Sc3": {"Vzz_1e21_V_per_m2": 0.48, "asymmetry": 0.74, "Vzz_axis": "at 72° to its shortest bond (to Zr)", "isotope": "45Sc", "quadrupole_coupling_size_MHz": 2.53, "highest_NQR_line_MHz": 0.511}, "Sc4": {"Vzz_1e21_V_per_m2": -1.09, "asymmetry": 0.32, "Vzz_axis": "along its bonds to Sc and Zr", "isotope": "45Sc", "quadrupole_coupling_size_MHz": 5.79, "highest_NQR_line_MHz": 1.23}, "Mg": {"Vzz_1e21_V_per_m2": 0.19, "asymmetry": 0.13, "isotope": "25Mg", "quadrupole_coupling_size_MHz": 0.93, "highest_NQR_line_MHz": 0.278}, "Zr": {"Vzz_1e21_V_per_m2": -2.35, "asymmetry": 0.97, "isotope": "91Zr", "quadrupole_coupling_size_MHz": 10.0, "highest_NQR_line_MHz": 2.66}}}, "ground_state": {"method": "r²SCAN", "program": "dft", "energy_above_hull_meV_per_atom": 58, "magnetic_order": "antiferromagnetic"}, "notes_on_the_results": {"notes": ["At Mg and Zr, a coarser mesh of k-points may change the gradient by up to a quarter, or by 0.04 × 10²¹ V/m² where it is small.", "Where the asymmetry is near 1, Vzz's sign and axis say little.", "The remaining notes are on the crystal's structure and ground state.", "In its magnetic order, a distortion shifts atoms by up to 0.01 Å, which is averaged out in the structure that is given."]}, "run_times": {"this_property": ["r²SCAN single point with electric field gradients, 2 runs (22 atoms, spin-polarised): 4.2 min (180 k-points) and 8.7 min (392 k-points) on 16 vCPUs (AMD EPYC)."]}}